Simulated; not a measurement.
{"formula": "Sr2MgAs2", "space_group": "Cmc2_1", "property": "point defect", "of": {"defect": "Pm on Sr's site", "site": ["Sr", "4a", 0, 0.0366, 0]}, "method": {"name": "HSE06 supercell at one k-point, with the atoms held where r²SCAN+rVV10 left them after a search in PBEsol, and corrected for its size, with the 4f electrons of Pm held in the core, as many as Pm³⁺ has", "program": "VASP 6.6.1, with our DFT code for the band gap and the permittivities, and pydefect 0.10.1 for the correction", "known_error": "This sort of defect wasn't checked systematically, but donors' levels deeper than 0.1 eV were 0.3 eV from measured ones on average, and anion vacancies' 0.5 eV; any level at which the 4f shell of Pm gains or loses an electron is missing, and so is any charge that needs one."}, "notes": ["Charges from +1 to −1 were calculated, in a supercell of 50 atoms whose images lie 11.6 Å apart. There, at one mean-value k-point, away from Γ, VASP relaxed twelve defect structures with PBEsol, and then, with r²SCAN+rVV10, the best at each charge that the defect held. A relaxation stops, often at its first step in the second functional, once it is predicted to gain under 4 meV more in the first or 8 meV in the second, and that gain is counted. One that runs out of steps may have up to 50 meV left. The size correction (after Kumagai and Oba) uses a static permittivity of 13.5 to 14.2 by axis. Of two sites it is on the one that is lowest at a charge of +1, by 0.31 eV in PBEsol. Its other charges were started only there, and on another site its levels may differ.", "The 4f electrons of Pm are held in the core, so any band edge, level or trapping that they would bring is left out.", "Only the nearest neighbours are listed, so longer bonds may be left out.", "A shallow level's depth isn't the hybrid's own, since the model takes its mass and permittivity from the study in r²SCAN.", "The remaining notes are on the crystal's structure and ground state.", "The gap in r²SCAN+rVV10 is typically 20 to 30% too narrow, by our tests."], "values": {"host_band_gap_eV": 1.85, "stable_charges": [1, 0], "transition_levels": [{"charges": "+1/0", "above_valence_band_eV": 1.82, "below_conduction_band_eV": 0.03, "kind": "shallow donor"}]}, "structure": {"cell": {"a": 4.438, "b": 16.758, "c": 7.66}, "sites": [["Sr", "4a", 0, 0.0366, 0], ["Sr", "4a", 0, 0.2037, 0.3339], ["Mg", "4a", 0, 0.405, 0.1493], ["As", "4a", 0, 0.1713, 0.7329], ["As", "4a", 0, 0.44, 0.7966]], "relaxed_in": "r²SCAN+rVV10", "starting_structure": "a calculated one, made by putting other elements into a structure from the Materials Project or the Crystallography Open Database and relaxing it with the learned potential PET-OMat"}, "ground_state": {"method": "r²SCAN+rVV10", "program": "our DFT code", "energy_above_hull_meV_per_atom": 0, "magnetic_order": "none"}, "notes_on_the_results": {"notes": ["VASP then ran HSE06 on three of the defect's structures and on the perfect cell, with the atoms held. Those are the states that were stable in r²SCAN or might become so, and the hybrid hasn't tested any other charge. The valence-band top is the perfect cell's highest level, moved by r²SCAN's step from its k-point to the true top, and the gap of 1.8 eV is HSE06's by our DFT code.", "As the Fermi level rises through the gap, the defect's charge goes from +1 to 0. (+1/0) is shallow: no deeper state of its electron was found, and a hydrogen-like model with a calculated band mass of 0.37 free-electron masses binds it by roughly 0.026 eV. No negative state was found to be stable in the gap (though the crossing (+1/−1) lies only 0.23 eV inside the conduction band).", "Counting from the valence-band top, the study from r²SCAN+rVV10's energies, in the same gap, has (+1/0) shallow, about 0.026 eV from the conduction-band bottom by a hydrogen-like model.", "At a charge of +1, it has 5 As at 2.90 to 3.13 Å and 4 Mg at 3.32 to 3.62 Å, where Sr had 5 As at 3.05 to 3.20 Å and 4 Mg at 3.33 to 3.62 Å."]}, "run_times": {"this_property": ["Our DFT code, r²SCAN single point, 2 runs (10 atoms): 8 s (45 k-points) and 20 s (160 k-points) on 4 vCPUs (AMD EPYC).", "Our DFT code, r²SCAN single point with band energies, 3 runs (10 atoms): from 11 s (45 k-points, bands at 9 k-points) to 27 s (45 k-points, bands at 62 k-points) on 4 vCPUs (AMD EPYC), summing to 53 s.", "Our DFT code, HSE06 single point with band energies (10 atoms, 45 k-points, bands at 3 k-points): 84 s on 16 vCPUs (AMD EPYC).", "Our DFT code, r²SCAN DFPT Γ-point phonons, permittivity and Born charges with their ground state (10 atoms, 48 k-points, 324-point k-mesh for the density and further k-points of its own for the field's response): 1.7 min on 16 vCPUs (AMD EPYC).", "pydefect, finite-size charge corrections, 16 runs: 2 to 3 s each on 4 vCPUs, summing to 36 s.", "Its runs, timed or not, include those on the perfect crystal, and the semilocal search for the defect's structures."]}}